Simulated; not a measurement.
{"film": "amorphous Si₂N₂O", "guest": "Al", "method": "Plane-wave PAW DFT in our DFT code, at Γ, in fixed periodic cells with one added atom of the guest. Many starts were proposed by a learned potential, and r²SCAN found every structure here, with a cutoff of 330 eV, coarse grids and a held total spin. Energies are single points at those structures, with a free spin and the program's search for lower electronic states, in r²SCAN, r²SCAN+rVV10 and PBEsol at 570 eV, and in HSE06 and DD-PBE0 at 510 eV. (The cutoffs are smooth, and the program's warnings quote their upper ends, 10% higher.) Another method may prefer another site, spin or path than r²SCAN's. DD-PBE0 is PBE0 with 1/ε∞ of exact exchange, here 0.3. A full shell with a wide gap was tested for a magnetic state only in r²SCAN. There is no spin–orbit coupling, and no thermal or zero-point term. A cell's highest filled and lowest empty Kohn–Sham levels are given where they lie at the guest, shifted for its images, which can put them outside the gap.", "cells": "The film is modelled by 6 periodic cells, with no surface, which were chosen from 32 for a low energy, a wide gap and few dangling bonds. First the learned potential PET-MAD-S 1.6 quenched 1 from the melt at a median rate of about 60 K/ps, with springs to keep hot anions from pairing; learned NEP potentials quenched 5 from the melt at a median rate of about 4 K/ps and a chosen density, with springs against gas molecules, and the learned PET-MAD-S 1.6 annealed those. r²SCAN, in an earlier build of our DFT code, then aged each by keeping whichever of over 100 local disturbances lowered it, and r²SCAN+rVV10 relaxed it to zero stress. This record uses 3 of them.", "check_against_measurements": "We found no measured energy of solution or charge level to check these against. Ten ions' bonds in silica, two silicate glasses and As₂Se₃ were a mean of 3.7% from those in X-ray absorption, and mostly too long, which missed our mark of 3%. The measured ions have compensating charges nearby, which these lack, and six are in a glass of another composition.", "known_errors": "Cells scatter by a median 0.14 eV, and in 10 trials another seed's first search moved the stablest energy by a mean of 0.15 eV (each about 6% of a typical one), and at worst by 0.65 eV. In cells four times as large, 9 energies at charge +1 moved by a mean of 0.02 eV (about 1%), 16 at +2 by 0.10 eV (2%), and 10 at higher charges by 0.25 eV (5%), and at worst by 0.53 eV. About a tenth of charged sites have a potential that is centred away from the guest, and can be further off. VASP's r²SCAN, at the same structures, differed from 21 energies of solution by a mean of 0.04 eV (1.5%). A search twice as hard found a site over 0.1 eV lower for 16 of 81 charges, and ended that much higher for 3. Real films have rarer and deeper sites, and other defects, than a few small cells do, and their density may differ.", "film_alone": {"atoms_in_a_cell": {"N": 44, "O": 22, "Si": 44}, "density_g_per_cm3": 2.84, "r²SCAN_permittivity_at_Γ_as_a_median_of_three_cells": {"static": 6.3, "optical": 3.3}, "gap_at_Γ_eV": {"r²SCAN": 3.74, "r²SCAN+rVV10": 3.68, "PBEsol": 3.19, "HSE06": 4.68, "DD-PBE0": 5.89}, "flaws_summed_over_these_cells": {"O with 3 bonds": 1, "Si with 5 bonds": 1, "N with 4 bonds": 1, "N with 2 bonds": 1}}, "definitions": "An energy of solution is that of moving one atom from its own crystal (fcc Al, relaxed in each semilocal method on a dense mesh), or from the vacuum, to the lowest site found in a cell. Any electrons go to or from the middle of that method's gap. A real contact sets another Fermi level, and each eV higher adds the charge × 1 eV, so a negative energy needn't mean that the metal dissolves. A charge is the whole cell's, and needn't be the guest's oxidation state. Its images are corrected by Kumagai and Oba's scheme. Charges from 0 to +3 were tried. A learned potential relaxed over 100 starts in a cell, in its voids and its bonds, and at each charge r²SCAN relaxed the lowest few and some others. In cell 1 r²SCAN also started from low sites found there for Sr. In cell 3 r²SCAN also started from low sites found there for Ti. The guest replaces no atom, so a slow reaction with the film could end lower. A charge has values only if r²SCAN leaves no loose electron, hole or spin in the film in at least half of the cells, though the film's own bonds may take up or give a pair of electrons. A level under 0 or over the gap lies in a band. Two of the film's atoms count as bonded up to 0.33 Å over their covalent radii's sum, unless both are Si, Ge, B or P and they share two or more N, O or C neighbours. A bond is listed as broken or made only if their distance also changes by over 0.5 Å, and a metal's contacts with metals, Si or Ge aren't listed.", "stablest_charge_at_mid-gap": {"r²SCAN": "+1", "r²SCAN+rVV10": "+1", "PBEsol": "+1", "HSE06": "+1", "DD-PBE0": "+1"}, "its_mean_energy_of_solution_eV": {"from_its_crystal": {"r²SCAN": -0.88, "r²SCAN+rVV10": -1.03, "PBEsol": -0.77}, "from_the_free_atom": {"r²SCAN": -4.47, "r²SCAN+rVV10": -4.77, "PBEsol": -4.58, "HSE06": -4.37, "DD-PBE0": -4.47}}, "references'_moments_μB": {"the_free_atom": 1.0}, "mean_charge_levels_over_the_valence_edge_eV": {"r²SCAN": {"+3/+1": 0.11}, "r²SCAN+rVV10": {"+3/+1": 0.11}, "PBEsol": {"+3/+1": 0.03}, "HSE06": {"+3/+1": 0.76}, "DD-PBE0": {"+3/+1": 1.38}}, "methods_agree_on": {"the_stablest_charge": true, "the_sign_from_its_crystal": true, "the_sign_from_the_free_atom": true}, "by_charge": {"+1": {"mean_from_its_crystal_eV": {"r²SCAN": -0.88, "r²SCAN+rVV10": -1.03, "PBEsol": -0.77}, "mean_from_the_free_atom_eV": {"r²SCAN": -4.47, "r²SCAN+rVV10": -4.77, "PBEsol": -4.58, "HSE06": -4.37, "DD-PBE0": -4.47}, "r²SCAN_lowest_sites": {"cell 1": {"from_its_crystal_eV": 0.52, "charge_correction_in_that_eV": 0.18, "film's_bonds_changed": {"broken": {"Si–N": 3, "Si–O": 1}, "made": {"Si–N": 2}}, "neighbours_Å": "O 1.80, N 1.81, N 1.88, O 1.89", "guest's_Bader_charge_e": 2.55, "cell's_moment_μB": 0, "highest_filled_level": {"over_the_film's_valence_edge_eV": 0.82, "share_on_the_guest": 0.01}, "atoms_within_3.6_Å_of_the_guest_xyz": "O -1.63 -0.77 0.00; N 0.10 1.21 -1.34; N 1.11 -1.49 0.30; O 0.22 1.00 1.59; Si 1.39 2.23 -0.99; Si 0.82 -2.11 1.84; N 2.65 1.20 -0.38; Si -1.71 -2.38 0.31; N -1.18 -0.97 -2.78; Si 1.97 -2.37 -0.86; Si -1.01 1.77 -2.49; Si -0.93 1.81 2.60; N -0.84 -2.66 1.77; Si -2.70 -0.59 -1.85; Si 1.33 0.79 2.95; N 1.06 -0.91 3.06; O 0.88 3.30 0.11; N -0.97 -3.17 -1.05; N -2.59 1.19 -2.10"}, "cell 2": {"from_its_crystal_eV": -1.43, "charge_correction_in_that_eV": 0.29, "film's_bonds_changed": {"broken": {"Si–N": 1, "Si–O": 2}, "made": {"Si–Si": 1}}, "neighbours_Å": "O 1.70, O 1.74, N 1.78", "cell's_moment_μB": 0, "atoms_within_3.6_Å_of_the_guest_xyz": "O -0.46 -0.55 1.54; O -0.40 0.46 -1.63; N 1.77 -0.06 -0.15; O 0.39 -1.90 -2.10; Si 0.26 -0.43 -2.82; Si 2.45 0.69 -1.50; Si 2.83 -0.68 1.04; Si -0.71 -1.86 2.50; N -3.04 1.07 -0.71; O 2.44 0.11 2.40; N 0.53 -3.39 0.12; N 2.17 2.46 -1.41"}, "cell 3": {"from_its_crystal_eV": -1.74, "charge_correction_in_that_eV": 0.22, "film's_bonds_changed": {"broken": {"Si–N": 6, "Si–O": 2}, "made": {"Si–N": 5, "Si–O": 1, "Si–Si": 1}}, "neighbours_Å": "O 1.70, N 1.80, O 1.90, N 2.06", "cell's_moment_μB": 0, "atoms_within_3.6_Å_of_the_guest_xyz": "O 1.45 -0.49 -0.72; N 0.10 -0.58 1.70; O -0.21 1.87 -0.22; N -1.65 -1.05 -0.66; N -2.08 0.79 1.37; Si -1.37 2.32 0.98; Si -2.87 0.12 0.01; Si -1.18 -0.05 2.67; Si 0.66 -2.17 1.86; Si 2.69 -1.28 -0.07; Si -1.64 -2.80 -0.14; Si -1.93 -0.89 -2.46; N -1.19 0.53 -3.14; N -0.39 -3.24 0.97; N 2.26 -2.25 1.29; N -3.04 1.17 -1.38; Si 0.16 3.44 -0.93; N -0.27 2.84 2.15"}}}, "+3": {"mean_from_its_crystal_eV": {"r²SCAN": 2.63, "r²SCAN+rVV10": 2.42, "PBEsol": 2.36}, "mean_from_the_free_atom_eV": {"r²SCAN": -0.96, "r²SCAN+rVV10": -1.32, "PBEsol": -1.45, "HSE06": -1.21, "DD-PBE0": -1.36}, "r²SCAN_lowest_sites": {"cell 1": {"from_its_crystal_eV": 2.57, "charge_correction_in_that_eV": 2.27, "film's_bonds_changed": {"broken": {"Si–N": 2, "Si–O": 1}, "made": {"Si–N": 1, "Si–O": 1}}, "neighbours_Å": "O 1.73, O 1.79, N 1.92, N 1.97", "guest's_Bader_charge_e": 2.56, "cell's_moment_μB": 0, "atoms_within_3.6_Å_of_the_guest_xyz": "O 0.96 1.40 0.35; O 0.26 -1.25 1.25; N -0.78 -1.19 -1.29; N -1.85 0.61 0.25; Si -2.21 -0.18 -1.38; O 1.79 -0.95 -2.15; Si -0.86 -2.56 1.26; Si 0.33 -1.54 -2.61; Si 0.80 2.64 1.35; N -1.61 0.84 -2.57; Si -2.13 2.32 0.42; O -0.84 2.53 1.78; Si -3.17 -0.48 0.88; Si 1.00 -1.73 2.75; N -2.47 -1.93 1.54"}, "cell 2": {"from_its_crystal_eV": 2.2, "charge_correction_in_that_eV": 2.46, "film's_bonds_changed": {"broken": {"Si–O": 2}, "made": {"Si–N": 1}}, "neighbours_Å": "O 1.70, O 1.90, N 1.96, N 1.99", "guest's_Bader_charge_e": 2.56, "cell's_moment_μB": 0, "atoms_within_3.6_Å_of_the_guest_xyz": "O -0.22 -1.55 -0.66; O -0.42 1.43 -1.19; N 1.95 -0.04 -0.12; N -1.34 0.93 1.13; Si -1.65 2.18 -0.22; O 1.69 1.00 2.27; Si 2.62 0.93 -1.45; Si 2.58 -1.75 -0.36; Si 2.77 0.98 1.12; Si -3.06 0.31 0.71; Si 0.28 -2.77 -1.61; Si -0.01 1.51 -2.90; N -3.09 1.37 -0.63; N 1.66 1.12 -2.84; Si -1.25 1.59 2.86; N -3.26 -1.30 0.34"}, "cell 3": {"from_its_crystal_eV": 3.11, "charge_correction_in_that_eV": 2.42, "film's_bonds_changed": {"broken": {"Si–N": 1}, "made": {"Si–O": 1}}, "neighbours_Å": "N 1.76, N 1.87, N 1.93, O 1.95", "guest's_Bader_charge_e": 2.51, "cell's_moment_μB": 0, "atoms_within_3.6_Å_of_the_guest_xyz": "N -1.61 0.23 -0.67; N 1.08 -1.33 -0.76; N 0.61 1.41 1.18; O -0.36 -1.43 1.28; Si 1.16 -2.05 0.83; Si 1.28 0.40 2.50; Si -2.80 0.54 0.48; Si -1.71 0.15 -2.36; Si 0.56 -1.91 -2.27; N 2.06 -1.10 1.97; O -1.01 2.91 -0.60; Si -0.90 1.88 2.44; Si 1.47 2.84 0.56; Si -1.86 -2.04 1.74; O -2.85 -0.78 1.49; N 1.57 2.66 -1.19; N -0.23 0.56 3.26; N -1.01 -1.39 -2.84; Si -0.04 2.74 -1.92; N -2.37 1.86 1.56; N -0.83 1.56 -2.89"}}}}, "charges_with_no_value": {"0": "In r²SCAN much of the spin lies in the film, away from the guest, in most or all of the cells.", "+2": "In r²SCAN much of the spin lies in the film, away from the guest, in most or all of the cells."}, "doubts": ["Some of these results are doubtful; see the notes after them."], "notes_on_the_results": {"doubts": ["At charge +1 in cell 2, the guest binds to or undoes a flaw of the cell's own (Si with 5 bonds), which may hold some of the charge, and may be rarer in a real film.", "At charge +1 in cell 2, a site that was lower only by the film's own settling was passed over.", "At charge +1 in cell 3, the guest binds to or undoes a flaw of the cell's own (N with 2 bonds, N with 4 bonds), which may hold some of the charge, and may be rarer in a real film.", "At charge +3 in cell 2, the guest binds to or undoes a flaw of the cell's own (O with 3 bonds, Si with 5 bonds), which may hold some of the charge, and may be rarer in a real film.", "At charge +3 in cell 3, the guest binds to or undoes a flaw of the cell's own (N with 2 bonds), which may hold some of the charge, and may be rarer in a real film."]}, "run_times": ["the guest's starting places, by geometry alone, 3 runs: 9 s each on 4 vCPUs (AMD EPYC).", "relaxations with a learned potential, and not DFT, 24 runs (111 atoms): 5 to 24 s each on one shared H100.", "relaxations at each charge, in r²SCAN at the searches' cutoff, in our DFT code, 3 runs (111 atoms): 1,077 to 1,703 s each on 8 vCPUs (Intel Xeon).", "relaxations at each charge, in r²SCAN at the searches' cutoff, in our DFT code, 10 runs (111 atoms): 41 to 349 s each on 4 vCPUs (AMD EPYC, AMD EPYC 9755, Intel Xeon).", "single points in r²SCAN, then r²SCAN+rVV10, then PBEsol, with the search for lower states, in our DFT code, 12 runs (110 to 111 atoms): 54 to 276 s each on 8 vCPUs (AMD EPYC, AMD EPYC 9755, Intel Xeon).", "single points in HSE06, then DD-PBE0, with the search for lower states, in our DFT code, 10 runs (110 to 111 atoms): 12 to 24 s each on one H200.", "relaxations of the film with the guest taken out, in r²SCAN at the searches' cutoff, in our DFT code, 7 runs (110 atoms): 116 to 424 s each on 4 vCPUs (AMD EPYC, AMD EPYC 9755).", "single points in r²SCAN, with the search for lower states, in our DFT code, 6 runs (110 atoms): 96 to 306 s each on 8 vCPUs (AMD EPYC, AMD EPYC 9755, Intel Xeon).", "single points in HSE06, then DD-PBE0, with the search for lower states, in our DFT code, 2 runs (111 atoms): 13 to 39 s each on one H100.", "the free atom in r²SCAN, in our DFT code (1 atoms): 227 s on 8 vCPUs (AMD EPYC).", "the free atom in r²SCAN+rVV10, in our DFT code (1 atoms): 298 s on 8 vCPUs (AMD EPYC).", "the free atom in PBEsol, in our DFT code (1 atoms): 52 s on 8 vCPUs (AMD EPYC).", "the free atom in HSE06, in our DFT code (1 atoms): 107 s on 8 vCPUs (AMD EPYC).", "the free atom in DD-PBE0, in our DFT code (1 atoms): 128 s on 8 vCPUs (AMD EPYC).", "the guest's own crystal, relaxed in r²SCAN, in our DFT code (1 atoms): 9 s on 8 vCPUs (AMD EPYC).", "the guest's own crystal, relaxed in r²SCAN+rVV10, in our DFT code (1 atoms): 8 s on 8 vCPUs (AMD EPYC).", "the guest's own crystal, relaxed in PBEsol, in our DFT code (1 atoms): 6 s on 8 vCPUs (AMD EPYC)."]}